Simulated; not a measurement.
{"formula": "KSb", "space_group": "P2_1/c", "property": "orbital make-up of the electronic states", "method": {"name": "r²SCAN+rVV10, with Löwdin's projections of the states", "program": "our DFT code", "known_error": "In our tests on 61 crystals, our DFT code and VASP agreed within 0.05 eV on a centre and 1 point on a share nine times in ten, but another choice of orbitals often changes a share by 10 to 60% of itself, and typically moves a centre by 0.1 eV, or by 0.3 for an early metal's d and 0.7 for a metal's p."}, "notes": ["Our DFT code projects the states on free atoms' orbitals, made orthogonal by Löwdin's method, and our own script averages over energy, so counts and shares are approximate.", "A shell's centre is the mean energy of the middle 80% of its filled states, over all its element's atoms, and its marks are the means around their 10% and 90% points. Its count includes its share of the bonds, so a formally empty shell has one too.", "Energies are from the valence-band top, and states are counted down to −17 eV. A shell may have gaps between its marks, so its centre is a mean and needn't be a level. Weight in a distant band can pull a mark far out, and the centre too.", "The shares of the highest filled and the lowest empty state are means over any states that are degenerate with them. Those within 0.3 eV can differ, since a flatter band nearby can outweigh that state.", "The rest of the states lies in shells that aren't named, such as most elements' outer s, or in no orbital, as between the atoms. Most metals' empty p shells aren't projected on, so their neighbours' counts and shares take in part of that weight.", "These states are calculated without spin–orbit coupling, which would split Sb 5p.", "The remaining notes are on the crystal's structure and ground state.", "Without spin–orbit coupling, a narrow gap in r²SCAN+rVV10 of a compound of Sb, Te, Hg or Tl can be too wide as well as too narrow."], "caution": "The crystal's structure or ground state is in some doubt; see the notes after the results.", "structure": {"cell": {"a": 7.149, "b": 6.932, "c": 13.352, "beta": 115.02}, "sites": [["K", "4e", 0.2205, 0.0992, 0.3313], ["K", "4e", 0.2403, 0.6675, 0.5325], ["Sb", "4e", 0.3175, 0.1677, 0.6217], ["Sb", "4e", 0.3207, 0.5995, 0.2869]], "relaxed_in": "r²SCAN+rVV10", "starting_structure": "a measured one from the Crystallography Open Database"}, "values": {"filled_shells": {"K 3p": {"electrons_per_atom": 6.0, "centre_eV": -14.72, "lower_mark_eV": -14.9, "upper_mark_eV": -14.6}, "Sb 5s": {"electrons_per_atom": 1.7, "centre_eV": -8.67, "lower_mark_eV": -10.5, "upper_mark_eV": -5.5}, "Sb 5p": {"electrons_per_atom": 3.9, "centre_eV": -1.81, "lower_mark_eV": -4.8, "upper_mark_eV": -0.4}}, "shares_within_0.3_eV_of_the_valence_band_top_percent": {"Sb 5p": 90, "Sb 5s": 1, "the rest": 9}, "shares_within_0.3_eV_of_the_conduction_band_bottom_percent": {"Sb 5p": 60, "Sb 5s": 14, "the rest": 26}, "shares_of_the_highest_filled_state_percent": {"Sb 5p": 90, "Sb 5s": 1, "the rest": 9}, "shares_of_the_lowest_empty_state_percent": {"Sb 5p": 56, "Sb 5s": 15, "the rest": 29}}, "ground_state": {"method": "r²SCAN+rVV10", "program": "our DFT code", "energy_above_hull_meV_per_atom": 0, "magnetic_order": "none"}, "notes_on_the_results": {"notes": ["The highest energy at which K 3p holds most of the states is −14.61 eV, and the next band begins 3.90 eV above that.", "The remaining notes are on the crystal's structure and ground state.", "Learned potentials relaxed some other structures of this formula and put them higher, and DFT didn't calculate them, so one may still be lower."]}, "run_times": {"this_property": ["Our DFT code, r²SCAN+rVV10 single point with density of states (16 atoms, 60 k-points, 320-point k-mesh for the density of states): 66 s on 16 vCPUs (AMD EPYC)."]}}